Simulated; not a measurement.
{"formula": "Ca3Mn2O7", "space_group": "Cmc2_1", "property": "band gap and magnetic moments under pressure", "method": {"name": "r²SCAN+U (U = 1.7 eV on Mn), from cells of slightly less and more volume with the shape and atoms relaxed, at 0 K", "program": "dft", "known_error": "In our tests of r²SCAN on nine mostly stiff crystals without moments, the gap's dE/d ln V was on average 1.0 eV from the measured one and its dE/dP 7 meV per GPa, though a soft crystal's error per GPa can be many times that, and those tests say nothing of a magnet's slopes."}, "notes": ["The remaining notes are on the crystal's structure and ground state.", "In our tests on oxides, the gap in r²SCAN with a U missed measured ones by 0.5 eV on average, and was about as often too wide as too narrow.", "r²SCAN+U can choose the wrong magnetic order, or give one to a crystal that really has none."], "values": {"gap_slope_with_pressure_meV_per_GPa": 24.7, "gap_slope_with_log_volume_eV": -4.06, "least_direct_gap_slope_with_log_volume_eV": -4.06, "log_moment_slope_with_log_volume": 0.5, "hydrostatic_bulk_modulus_GPa": 164}, "structure": {"cell": {"a": 19.328, "b": 5.244, "c": 5.243}, "sites": [["Ca", "4a", 0, 0.253, 0], ["Ca", "8b", 0.1866, 0.2562, 0.9436], ["Mn", "8b", 0.098, 0.2492, 0.4688], ["O", "4a", 0, 0.1929, 0.46], ["O", "8b", 0.0866, 0.4618, 0.7574], ["O", "8b", 0.108, 0.0373, 0.1822], ["O", "8b", 0.1955, 0.2913, 0.4743]], "relaxed_in": "r²SCAN+U (U = 1.7 eV on Mn)", "starting_structure": "a measured one from the Crystallography Open Database"}, "ground_state": {"method": "r²SCAN+U", "program": "dft", "energy_above_hull_meV_per_atom": 5, "band_gap_eV": 1.58, "magnetic_order": "antiferromagnetic"}, "notes_on_the_results": {"notes": ["With 2% less and more volume (steps of 0.02 in ln V), and the shape and atoms relaxed, in the same magnetic order, the pressure changes by +3.44 and −3.13 GPa, which is a bulk modulus of 164 GPa. Each 1% of volume changes a by 0.26%, b by 0.35% and c by 0.39%.", "The r²SCAN+U gap changes by +81 meV when squeezed and by −82 meV when stretched, so dE/d ln V is −4.06 eV and dE/dP is 24.7 meV per GPa.", "The least direct gap changes by +81 meV when squeezed and by −82 meV when stretched, so its dE/d ln V is −4.06 eV and its dE/dP is 24.7 meV per GPa.", "The integral of the spin density's size, which is 0.52 μB per atom, changes by −0.97% when squeezed and by +1.02% when stretched, so d ln m/d ln V is 0.50."]}, "run_times": {"this_property": ["r²SCAN+U relaxation in a fixed cell, 8 runs (24 atoms, 144 k-points, spin-polarised): from 48 s (2 steps) to 1.8 min (4 steps) on 16 vCPUs (AMD EPYC), summing to 10 min.", "r²SCAN+U single point with band energies, 3 runs (24 atoms, 144 k-points, spin-polarised): from 37 s (bands at 37 k-points) to 61 s (bands at 42 k-points) on 16 vCPUs (AMD EPYC), summing to 2.4 min.", "Together these used 3.4 vCPU-hours."]}}